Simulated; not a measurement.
{"film": "amorphous In–Ga–Zn oxide (In:Ga:Zn = 1:1:4)", "defect": "one added H", "method": "Plane-wave PAW DFT in VASP 6.6.1, with the potentials In_d, Ga_d_GW, Zn, O and H, at 450 eV, in a periodic amorphous cell of about 72 metal atoms, made self-consistent at the one k-point (¼, ¼, ¼). Each run begins with a rough one in PBEsol, which in a charged cell gives a BRMIX warning, as it starts from neutral atoms. Every run is a single point at a structure that r²SCAN relaxed in our DFT code, in a cell that a learned potential had quenched. A defect's structure is a minimum from a search about one site. It needn't be the lowest there, nor its charge the stable one. The cell has one defect for about 100 O, and a uniform background cancels any charge. Its O are matched to the perfect film's by the least movement, which also names any vacant site, and a distance from the defect is from the nearest of that site and its H. The O K edge is the absorption of X-rays by one O's 1s electron, in the dipole approximation, as the mean of three polarisations. The cell is made self-consistent, without spin, with a whole 1s electron or half of one taken from that O and from the cell, in the meta-GGA r²SCAN or LAK. With that density held, the empty levels are found at four special k-points. A line's energy is its level, plus the cost in total energy of the whole hole in the same functional, plus one constant for each method, which puts crystalline ZnO's highest peak at 537.6 eV, the median of seven published spectra, which span 1.1 eV. Lines are Gaussians, 1 eV wide at half height, and there are no vibrations or excitations of a second electron. Everything is for 528 to 548 eV. The edge is where the cross-section first reaches 0.25 Mb, the mean energy is weighted by it, and a peak is a maximum that stands out by 3% of the highest. An initial-state shift is the depth of r²SCAN's 1s level with no hole, less the mean in the perfect cell. For that, the levels of the half of the atoms that lie furthest from the defect are aligned with the perfect cell's. The O is the hydroxyl's, or at a vacancy the one within 4 Å whose level the vacancy changes most, up or down. It's compared with the O at the same site of the perfect film. A film's spectrum would be the mean over all its O. The initial-state shifts aren't corrected for the charged defect's periodic images or background. In, Ga and Zn count as bonded to O within 2.65, 2.35 and 2.5 Å, and to H within 2.45, 2.2 and 2.25, and H to O within 1.3.", "film's_making": "The film is modelled by 6 cubic, periodic and stoichiometric cells of 156 atoms, with no surface and no hydrogen of their own. A learned potential cooled each from a melt, at 10 K/ps from 1,900 to 700 K, at no pressure. 2 more of this film's cells were dropped for beginning to crystallise. r²SCAN relaxed the cells to zero pressure, though a cube keeps a shear stress of about 1 GPa, and aged them: it put a vacancy (neutral, and +2) or a proton at each O, or a hydride beside each metal atom, relaxed, undid that and relaxed again, and kept any form that was over 0.04 eV lower with no O–O or metal–metal bond. A wider search can still find lower ones. A sputtered or ALD film isn't made so, and its structure may differ.", "known_errors": "At three sites in r²SCAN with a whole hole, a 3×3×3 mesh in place of the four k-points changed the cross-section by 1% on average, and moved the edge and peaks by at most 0.1 eV, though a faint peak can come or go. No larger cell was tried, and no second code has repeated a spectrum.", "lab_check": "Six measured peaks of crystalline β-Ga₂O₃, In₂O₃ and Mg(OH)₂ were compared with our nearest ones. On the scale that we had fixed beforehand, from the highest peaks of ZnO and MgO, r²SCAN's with a whole hole were 1.0 eV off on average, or 30% of the peaks' spacing, which misses our bar of 15%. That matched different peaks of MgO, so after seeing the spectra we set the scale here on ZnO alone. On it the miss is 0.5 eV (15%) with a whole hole in either functional, which is no fresh test. Half a hole does as well on the oxides, but gives no separate first peak in the hydroxide. The heights weren't checked, and we found no measured spectrum of a film like these or of a defect.", "series": "O K edges: added H atoms in amorphous In–Ga–Zn oxide (In:Ga:Zn = 1:1:4)", "cell": {"name": "cell 6, site 108", "atoms_with_no_defect": "In12 Ga12 Zn48 O84", "side_Å": 12.51, "film's_density_g/cm³": 5.7}, "charge": "+1", "hydrogen_is": "a hydroxyl", "atoms_within_4_Å_of_the_defect_or_described_below,_by_their_numbers_in_this_cell,_xyz_in_Å": "H 156: 0.00 0.00 0.00; O 152: 0.07 -0.99 -0.02; O 101: -0.49 1.77 -0.11; Zn 28: -0.66 -1.43 -1.82; Ga 16: 1.36 -1.33 1.49; Zn 45: -1.46 -1.47 1.55; O 108: -2.40 0.14 1.28; In 9: -2.45 1.12 -0.53; O 153: 2.43 0.14 1.29; O 112: 0.04 -1.08 2.74; O 85: -2.15 -0.22 -2.03; Ga 23: 0.17 2.94 -1.42; Zn 29: -0.95 2.77 1.54; Zn 64: 1.91 1.74 2.19; Zn 46: 1.69 0.54 -3.00; O 145: 0.39 -1.11 -3.40; O 76: 0.17 2.10 3.03; O 146: 1.85 -3.04 1.04; O 81: 0.50 2.10 -3.03; O 89: 3.23 0.97 -1.86; O 125: -1.70 -3.09 -1.83", "about_this_form": ["The film doesn't go back once this defect is undone, so its changes include a lasting rearrangement."], "O": "atom 152", "is": "a hydroxyl's O", "neighbours_(and_how_many_O_each_metal_has)": "Zn at 1.99 Å (4 O), Ga at 2.01 Å (4 O), Zn at 2.25 Å (4 O); H at 0.992 Å", "from_the_defect_Å": 0.99, "in_the_perfect_film": "Ga at 1.82 Å (4 O), Zn at 1.88 Å (4 O), Zn at 1.96 Å (4 O)", "moved_from_there_Å": 0.56, "initial-state_shift_in_r²SCAN_eV": 0.96, "of_which_the_change_from_the_perfect_film_eV": 1.44, "absorption_in_the_perfect_film": {"cross-section_in_Mb_at_every_0.5_eV_from_528_eV": {"r²SCAN, whole hole": "0.00 0.00 0.00 0.00 0.00 0.01 0.04 0.11 0.23 0.38 0.50 0.60 0.69 0.73 0.70 0.68 0.74 0.93 1.16 1.25 1.04 0.84 0.79 0.69 0.56 0.49 0.44 0.43 0.44 0.41 0.37 0.36 0.34 0.34 0.34 0.32 0.30 0.29 0.30 0.35 0.38", "r²SCAN, half a hole": "0.00 0.00 0.00 0.00 0.01 0.04 0.09 0.17 0.25 0.33 0.43 0.55 0.62 0.63 0.60 0.60 0.67 0.87 1.20 1.35 1.21 1.16 1.12 0.94 0.80 0.68 0.62 0.63 0.59 0.53 0.49 0.44 0.44 0.44 0.40 0.37 0.35 0.34 0.37 0.39 0.43", "LAK, whole hole": "0.00 0.00 0.00 0.00 0.00 0.01 0.05 0.15 0.29 0.42 0.52 0.58 0.68 0.70 0.67 0.65 0.74 0.94 1.16 1.17 0.93 0.78 0.78 0.67 0.54 0.47 0.42 0.42 0.43 0.39 0.35 0.34 0.33 0.33 0.33 0.31 0.29 0.29 0.30 0.34 0.38"}, "peaks_in_eV_(and_Mb)": {"r²SCAN, whole hole": "534.4 (0.73), 537.4 (1.25)", "r²SCAN, half a hole": "534.3 (0.63), 537.4 (1.36)", "LAK, whole hole": "534.3 (0.70), 537.3 (1.20)"}, "edge_eV": {"r²SCAN, whole hole": 532.05, "r²SCAN, half a hole": 532.01, "LAK, whole hole": 531.87}, "mean_energy_eV": {"r²SCAN, whole hole": 538.73, "r²SCAN, half a hole": 539.13, "LAK, whole hole": 538.65}}, "absorption_with_the_defect": {"cross-section_in_Mb_at_every_0.5_eV_from_528_eV": {"r²SCAN, whole hole": "0.00 0.00 0.00 0.00 0.00 0.00 0.00 0.00 0.00 0.01 0.05 0.14 0.28 0.43 0.57 0.72 0.90 1.07 1.23 1.45 1.71 1.77 1.49 1.14 0.82 0.62 0.51 0.43 0.38 0.36 0.37 0.40 0.40 0.37 0.35 0.33 0.32 0.35 0.36 0.31 0.28", "r²SCAN, half a hole": "0.00 0.00 0.00 0.00 0.00 0.00 0.00 0.00 0.01 0.03 0.08 0.16 0.25 0.34 0.42 0.52 0.62 0.69 0.71 0.81 1.06 1.53 1.90 1.88 1.62 1.29 0.99 0.77 0.63 0.57 0.57 0.58 0.54 0.50 0.44 0.41 0.43 0.45 0.40 0.35 0.35", "LAK, whole hole": "0.00 0.00 0.00 0.00 0.00 0.00 0.00 0.00 0.00 0.01 0.05 0.15 0.30 0.46 0.58 0.72 0.88 1.04 1.24 1.46 1.67 1.68 1.42 1.10 0.82 0.62 0.51 0.43 0.38 0.35 0.35 0.38 0.40 0.38 0.36 0.34 0.33 0.34 0.35 0.31 0.27"}, "peaks_in_eV_(and_Mb)": {"r²SCAN, whole hole": "538.3 (1.79)", "r²SCAN, half a hole": "539.2 (1.93)", "LAK, whole hole": "538.2 (1.71), 544.0 (0.40)"}, "edge_eV": {"r²SCAN, whole hole": 533.91, "r²SCAN, half a hole": 533.99, "LAK, whole hole": 533.86}, "mean_energy_eV": {"r²SCAN, whole hole": 539.42, "r²SCAN, half a hole": 540.21, "LAK, whole hole": 539.4}}, "change_from_the_perfect_film_eV": {"edge": {"r²SCAN, whole hole": 1.85, "r²SCAN, half a hole": 1.98, "LAK, whole hole": 1.98}, "mean energy": {"r²SCAN, whole hole": 0.69, "r²SCAN, half a hole": 1.08, "LAK, whole hole": 0.76}}, "run_times": ["r²SCAN ground state, with core levels and field gradients, in VASP, 2 runs (156 to 157 atoms): 356 to 728 s each on 16 vCPUs (AMD EPYC, Intel Xeon).", "r²SCAN single point with a core hole, and its absorption at that density, in VASP, 2 runs (156 to 157 atoms): 1,647 to 4,162 s each on 16 vCPUs (Intel Xeon).", "r²SCAN single point with half a core hole, and its absorption at that density, in VASP, 2 runs (156 to 157 atoms): 1,695 to 1,787 s each on 16 vCPUs (AMD EPYC, Intel Xeon).", "LAK single point with a core hole, and its absorption at that density, in VASP, 2 runs (156 to 157 atoms): 1,894 to 2,159 s each on 16 vCPUs (AMD EPYC).", "LAK ground state, with core levels and field gradients, in VASP, 2 runs (156 to 157 atoms): 534 to 897 s each on 16 vCPUs (AMD EPYC, Intel Xeon)."]}